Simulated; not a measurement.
{"material": "amorphous SiO₂/largely crystalline HfO₂ with an oxide layer of 50% Dy and 50% Sm", "family": "dipole layers between amorphous silica and largely crystalline hafnia", "design": {"dopant": "Dy", "codopant": "Sm", "share": 50}, "added_cations_1e14_per_cm2": {"Dy": 3.63, "Sm": 3.63}, "method": "Learned potentials made this structure. NEP89 quenched the two films, and PET-MAD relaxed them, and then, with every mass set to 25 u, melted the middle of the stack at 5000 K, held it at 3200 K for 4.5 ps, cooled it to 1400 K in 9 ps and then to 100 K, and relaxed it. r²SCAN in our DFT code at 500 eV (PAW, Γ point, dipole correction) then relaxed it for up to 12 steps, towards 0.12 eV/Å. Atoms tagged 0 stayed where the potentials put them, and those tagged 2 moved as one body. The undoped stacks' and crystalline oxides' values were calculated beforehand in our DFT code, with the same PAW files. A threshold shift is the vacuum step of a blank, which is the same stack with a layer of HfO₂, less this stack's. The learned potential is poor for open 4f shells, so it melted Y in place of Dy, and only the DFT relaxation tells the two apart. There Dy is trivalent, with its 4f electrons held in the core, so their levels are left out of the gap. The learned potential is poor for open 4f shells, so it melted Y in place of Sm, and only the DFT relaxation tells the two apart. There Sm is trivalent, with its 4f electrons held in the core, so their levels are left out of the gap.", "check_against_measurements": "This method missed its check: for six elements, differences between mean shifts were 0.32 V off, where 0.25 was allowed and predicting no change gives 0.44. That supports a large change's direction, and not its size. The other quantities are unchecked. Measured with Dy alone, in other stacks: about −0.25 V from a 1 nm cap, of which an unknown share reached the interface (Van Elshocht et al., Journal of Vacuum Science and Technology B 27, 209, 2009). No measured shift was compared for Sm.", "limits": "There is no silicon channel, gate metal or fixed charge, and the layer was put at the interface by hand. The potentials have no explicit long-range electrostatics. PET-MAD's energies favour large dipoles more than r²SCAN's do, so it probably exaggerates differences between layers. The slab's free faces can set its gap. The melt's height is fixed by an assumed volume for each oxide, which the added thickness mostly repeats.", "note": "This is one small glass. Its step scatters from glass to glass by 0.6 to 1.2 V, depending on the layer, so only the mean of many is a prediction. A state's shares are as our DFT code divides it among the atoms, and another division would give other shares.", "caution": "Some of these results are doubtful; see the notes after them.", "zero_of_the_shifts": "The blank only adds HfO₂ to HfO₂, which should shift nothing, yet its vacuum step lies 0.26 ± 0.05 V from that of the stack with no layer, for an unknown cause. So the zero of these shifts is unsure by about that much, and those from the blank were mostly more negative than the measured ones.", "threshold_shift_of_all_cells_V": {"mean": -0.524, "standard_error": 0.077, "cells": 128, "mean_from_the_stack_with_no_layer": -0.259}, "r2SCAN": {"vacuum_step_hafnia_less_silica_eV": 0.336, "slab_gap_eV": 3.272, "highest_filled_state_shares": {"O": 0.96, "Si": 0.0, "Hf": 0.04, "Dy": 0.0, "Sm": 0.0}, "lowest_empty_state_shares": {"O": 0.65, "Si": 0.1, "Hf": 0.03, "Dy": 0.05, "Sm": 0.17}, "threshold_shift_V": -2.161, "largest_force_left_eV_per_angstrom": 0.103, "dopants": {"Dy": {"effective_coordination_number": 5.24, "oxygen_bond_angstrom": 2.26, "share_of_its_oxygens_on_Si": 0.31, "share_of_its_oxygens_on_Hf": 0.5}, "Sm": {"effective_coordination_number": 4.88, "oxygen_bond_angstrom": 2.312, "share_of_its_oxygens_on_Si": 0.62, "share_of_its_oxygens_on_Hf": 0.19}}, "Si_O_Si_bridges": 42, "oxygens_on_one_Si": 12, "O_O_bonds": 0}, "structure_from_the_learned_potentials": {"cell_angstrom": [10.5, 10.5, 29.0], "elements": "O Si O O O O O O Si Si O O O Si O O O Si O O Si O O O Si Si O Si Si Si Si O O O O O O Si Si O Si O Si O O O O O Si Si O O O Si O O O Si O O Si O Si O O Si Si O O O O O Hf O O O Hf O O O O O O O O O Hf O Hf O O O O O O O Hf O O O O O Hf O Hf O O O Hf O Hf Hf Hf O O O Hf O Hf Hf O O O Hf Hf O Hf O Hf O O Hf O O O Hf O Hf Hf Hf O Hf O O Dy Sm Sm O O Sm O Dy O Sm Dy O O Dy O O O O O O", "tags": "11000011000111110101000110110001100010001001010111000100100101010110100021211122221122221212212211122111121222221212111121122122212211111212211111111111111111111111", "positions_angstrom": [[9.704, 3.784, 12.263], [0.708, 1.276, 9.222], [7.84, 9.416, 5.584], [8.157, 5.403, 7.374], [1.144, 0.239, 5.831], [3.814, 4.537, 5.572], [7.418, 6.857, 11.112], [6.587, 1.065, 9.714], [5.002, 1.686, 6.107], [2.759, 5.348, 6.534], [5.724, 2.92, 5.361], [3.207, 9.803, 12.104], [4.814, 9.619, 10.028], [4.663, 9.295, 11.602], [10.169, 9.204, 14.732], [5.622, 5.12, 12.226], [7.448, 3.324, 8.882], [8.704, 9.004, 14.054], [1.737, 1.59, 7.953], [4.892, 7.682, 11.851], [8.158, 5.497, 5.746], [0.932, 2.723, 5.633], [3.029, 6.828, 5.953], [9.396, 4.812, 9.807], [8.348, 8.248, 10.942], [9.995, 9.21, 8.637], [9.728, 8.397, 10.059], [10.433, 3.928, 10.773], [6.322, 9.556, 6.15], [4.019, 7.942, 6.569], [8.679, 4.283, 8.424], [5.128, 5.888, 9.965], [7.367, 9.198, 10.11], [1.177, 5.092, 6.433], [6.14, 9.698, 7.768], [0.122, 8.522, 5.588], [3.558, 1.916, 11.919], [4.744, 5.787, 8.431], [5.435, 4.437, 5.815], [9.903, 0.354, 8.686], [5.838, 6.454, 11.332], [5.652, 0.36, 5.49], [0.051, 3.935, 6.211], [5.533, 7.081, 14.921], [9.838, 3.474, 7.606], [5.005, 3.236, 9.873], [8.956, 8.503, 7.624], [1.64, 0.611, 10.407], [2.416, 0.75, 11.848], [6.075, 2.445, 9.022], [4.578, 7.365, 8.005], [5.369, 8.294, 5.737], [9.338, 4.465, 5.257], [6.366, 0.438, 13.64], [8.583, 6.984, 5.346], [2.973, 9.179, 6.478], [0.001, 2.499, 9.992], [1.333, 9.26, 6.435], [5.412, 1.902, 7.652], [1.43, 4.444, 11.023], [9.041, 8.372, 6.002], [6.446, 2.022, 13.29], [1.845, 1.586, 6.334], [7.785, 10.343, 14.17], [5.596, 4.886, 7.378], [7.078, 6.498, 15.074], [6.231, 10.04, 9.343], [3.397, 1.702, 5.924], [1.487, 1.078, 13.147], [3.217, 5.222, 8.117], [0.969, 8.95, 7.992], [6.674, 5.241, 5.117], [6.494, 7.733, 23.457], [0.427, 2.449, 18.215], [10.45, 5.995, 23.83], [2.116, 4.062, 18.671], [8.013, 9.475, 18.462], [9.639, 2.471, 20.269], [2.392, 9.491, 23.878], [5.197, 9.482, 23.827], [2.71, 4.236, 22.054], [10.491, 4.247, 21.867], [6.65, 0.156, 19.36], [7.071, 2.544, 17.132], [2.392, 5.985, 23.871], [7.966, 0.737, 22.066], [6.492, 0.734, 23.454], [7.638, 9.487, 23.883], [0.156, 4.172, 19.637], [10.497, 0.738, 21.87], [9.393, 7.726, 17.954], [10.442, 2.498, 23.821], [2.716, 0.736, 22.062], [1.181, 5.986, 19.919], [5.247, 7.728, 21.868], [7.969, 7.741, 22.072], [2.674, 9.546, 18.57], [8.758, 8.618, 12.469], [6.406, 4.966, 18.868], [5.24, 4.233, 21.861], [2.386, 2.49, 23.872], [1.597, 7.62, 18.054], [5.839, 0.998, 17.843], [9.226, 9.471, 20.133], [2.485, 2.155, 17.775], [10.499, 7.752, 21.878], [1.326, 5.669, 15.148], [7.963, 4.242, 22.06], [3.83, 5.985, 22.344], [7.633, 2.487, 23.872], [9.081, 5.991, 22.356], [1.242, 4.239, 23.45], [2.805, 5.984, 18.612], [5.246, 0.729, 21.866], [3.935, 5.39, 17.031], [5.195, 5.978, 23.822], [5.15, 7.842, 19.799], [9.16, 0.619, 17.991], [0.097, 7.699, 19.712], [7.993, 6.005, 18.502], [5.191, 2.486, 23.819], [4.132, 7.985, 18.024], [3.974, 9.386, 20.19], [1.248, 7.741, 23.46], [1.243, 0.74, 23.455], [4.027, 6.207, 20.131], [3.832, 9.486, 22.349], [7.638, 5.984, 23.881], [9.076, 2.491, 22.347], [5.154, 4.006, 15.18], [10.448, 9.499, 23.841], [3.827, 2.487, 22.342], [4.522, 2.689, 17.936], [2.502, 8.702, 15.468], [9.333, 4.438, 18.039], [9.175, 2.52, 17.161], [7.149, 5.841, 16.573], [6.488, 4.235, 23.449], [0.152, 0.739, 19.612], [9.085, 9.491, 22.361], [2.717, 7.738, 22.065], [5.64, 4.204, 17.182], [2.24, 1.114, 19.459], [9.194, 5.989, 20.162], [3.686, 5.648, 14.858], [3.559, 4.008, 11.206], [0.82, 3.726, 14.063], [2.428, 2.166, 15.664], [5.882, 10.004, 12.403], [1.339, 0.166, 15.173], [8.086, 7.798, 14.969], [0.656, 7.543, 16.032], [6.989, 7.754, 19.051], [7.461, 3.894, 12.725], [4.737, 8.964, 15.996], [6.632, 9.854, 16.913], [1.329, 0.094, 17.36], [4.142, 2.359, 14.197], [9.968, 2.578, 15.396], [4.004, 0.194, 17.424], [1.174, 9.379, 19.913], [7.693, 5.401, 14.089], [2.978, 4.122, 13.452], [5.136, 0.332, 14.726]]}, "structure_after_r2SCAN": {"cell_angstrom": [10.5, 10.5, 29.0], "elements": "O Si O O O O O O Si Si O O O Si O O O Si O O Si O O O Si Si O Si Si Si Si O O O O O O Si Si O Si O Si O O O O O Si Si O O O Si O O O Si O O Si O Si O O Si Si O O O O O Hf O O O Hf O O O O O O O O O Hf O Hf O O O O O O O Hf O O O O O Hf O Hf O O O Hf O Hf Hf Hf O O O Hf O Hf Hf O O O Hf Hf O Hf O Hf O O Hf O O O Hf O Hf Hf Hf O Hf O O Dy Sm Sm O O Sm O Dy O Sm Dy O O Dy O O O O O O", "tags": "11000011000111110101000110110001100010001001010111000100100101010110100021211122221122221212212211122111121222221212111121122122212211111212211111111111111111111111", "positions_angstrom": [[9.595, 3.669, 12.185], [0.699, 1.274, 9.206], [7.84, 9.416, 5.584], [8.157, 5.403, 7.374], [1.144, 0.239, 5.831], [3.814, 4.537, 5.572], [7.333, 6.824, 11.069], [6.662, 1.036, 9.678], [5.002, 1.686, 6.107], [2.759, 5.348, 6.534], [5.724, 2.92, 5.361], [3.16, 9.829, 12.081], [4.762, 9.699, 9.973], [4.601, 9.33, 11.541], [10.148, 9.068, 14.608], [5.427, 5.232, 12.273], [7.448, 3.324, 8.882], [8.672, 8.92, 13.983], [1.737, 1.59, 7.953], [4.765, 7.716, 11.731], [8.158, 5.497, 5.746], [0.932, 2.723, 5.633], [3.029, 6.828, 5.953], [9.363, 4.832, 9.796], [8.308, 8.188, 10.896], [9.995, 9.21, 8.637], [9.703, 8.373, 10.031], [10.366, 3.924, 10.769], [6.322, 9.556, 6.15], [4.019, 7.942, 6.569], [8.679, 4.283, 8.424], [5.124, 5.854, 9.949], [7.324, 9.13, 10.063], [1.177, 5.092, 6.433], [6.14, 9.698, 7.768], [0.122, 8.522, 5.588], [3.566, 1.89, 11.758], [4.744, 5.787, 8.431], [5.435, 4.437, 5.815], [9.903, 0.354, 8.686], [5.746, 6.495, 11.326], [5.652, 0.36, 5.49], [0.051, 3.935, 6.211], [5.525, 6.969, 14.756], [9.838, 3.474, 7.606], [5.13, 3.219, 9.946], [8.956, 8.503, 7.624], [1.604, 0.546, 10.349], [2.395, 0.776, 11.766], [6.109, 2.412, 9.023], [4.578, 7.365, 8.005], [5.369, 8.294, 5.737], [9.338, 4.465, 5.257], [6.373, 0.362, 13.558], [8.583, 6.984, 5.346], [2.973, 9.179, 6.478], [0.041, 2.528, 9.95], [1.333, 9.26, 6.435], [5.412, 1.902, 7.652], [1.301, 4.519, 11.103], [9.041, 8.372, 6.002], [6.411, 1.925, 13.166], [1.845, 1.586, 6.334], [7.81, 10.3, 14.053], [5.596, 4.886, 7.378], [7.069, 6.408, 14.907], [6.22, 10.031, 9.336], [3.397, 1.702, 5.924], [1.46, 1.209, 13.012], [3.217, 5.222, 8.117], [0.969, 8.95, 7.992], [6.674, 5.241, 5.117], [6.582, 7.552, 23.215], [0.514, 2.295, 18.018], [10.538, 5.814, 23.588], [2.194, 3.916, 18.494], [8.081, 9.295, 18.225], [9.684, 2.302, 20.011], [2.48, 9.31, 23.635], [5.285, 9.301, 23.584], [2.799, 4.055, 21.811], [10.579, 4.066, 21.625], [6.729, -0.064, 19.164], [7.133, 2.372, 16.949], [2.481, 5.804, 23.629], [8.055, 0.556, 21.824], [6.581, 0.553, 23.211], [7.727, 9.306, 23.641], [0.223, 4.014, 19.426], [10.586, 0.557, 21.628], [9.496, 7.561, 17.703], [10.531, 2.317, 23.579], [2.804, 0.555, 21.82], [1.265, 5.828, 19.715], [5.336, 7.547, 21.626], [8.057, 7.56, 21.83], [2.755, 9.389, 18.404], [8.73, 8.533, 12.403], [6.538, 4.794, 18.675], [5.328, 4.052, 21.618], [2.475, 2.309, 23.63], [1.69, 7.488, 17.885], [5.9, 0.836, 17.69], [9.31, 9.285, 19.882], [2.591, 2.038, 17.661], [10.587, 7.571, 21.635], [1.43, 5.599, 15.063], [8.051, 4.061, 21.818], [3.919, 5.804, 22.102], [7.722, 2.306, 23.63], [9.169, 5.81, 22.114], [1.331, 4.058, 23.208], [2.873, 5.832, 18.418], [5.334, 0.548, 21.623], [4.031, 5.212, 16.875], [5.284, 5.797, 23.58], [5.252, 7.677, 19.572], [9.224, 0.442, 17.778], [0.185, 7.546, 19.505], [8.103, 5.84, 18.257], [5.28, 2.305, 23.577], [4.219, 7.841, 17.801], [4.077, 9.216, 19.966], [1.337, 7.56, 23.218], [1.332, 0.559, 23.213], [4.129, 6.044, 19.886], [3.92, 9.305, 22.107], [7.727, 5.803, 23.639], [9.164, 2.31, 22.105], [5.237, 3.866, 15.002], [10.537, 9.318, 23.599], [3.915, 2.306, 22.1], [4.616, 2.555, 17.815], [2.518, 8.652, 15.355], [9.426, 4.276, 17.777], [9.236, 2.323, 17.012], [7.185, 5.683, 16.36], [6.577, 4.054, 23.206], [0.242, 0.564, 19.39], [9.173, 9.31, 22.119], [2.805, 7.558, 21.823], [5.737, 4.039, 17.023], [2.331, 0.976, 19.309], [9.288, 5.808, 19.918], [3.755, 5.528, 14.743], [3.498, 4.083, 11.146], [0.825, 3.621, 13.94], [2.499, 2.112, 15.562], [5.881, 9.938, 12.313], [1.231, 0.168, 15.083], [8.0, 7.755, 14.879], [0.724, 7.46, 15.897], [7.084, 7.574, 18.812], [7.312, 3.836, 12.488], [4.73, 8.856, 15.825], [6.668, 9.725, 16.717], [1.336, -0.06, 17.296], [4.151, 2.253, 14.087], [10.086, 2.209, 15.272], [4.047, 0.082, 17.26], [1.273, 9.213, 19.757], [7.723, 5.393, 13.859], [3.01, 4.014, 13.357], [5.146, 0.249, 14.626]]}, "notes_on_the_results": {"known_limit": "Where our DFT code holds a lanthanide's 4f shell in the core, it uses pslibrary's PAW files with an added f projector. That projector was set by agreement with VASP, so a repeat in VASP isn't wholly independent. "}, "run_times": ["melt and quench of 2 cells with the learned potential PET-MAD, 64 runs (164 atoms): 3,714 to 6,602 s each on 4 vCPUs (AMD EPYC).", "r²SCAN relaxation in our DFT code, 128 runs (164 atoms): 125 to 1,239 s each on 16 vCPUs (AMD EPYC, Intel Xeon).", "HSE06 single point in our DFT code, 4 runs (164 atoms): 522 to 854 s each on 16 vCPUs (AMD EPYC, Intel Xeon)."]}